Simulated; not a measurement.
{"formula": "RbNiPaS3", "space_group": "Cmcm", "property": "relaxed structure and formation energy", "method": {"name": "r²SCAN", "program": "dft", "known_error": "On compounds of Pa to Cm in our tests, with or without rVV10, it missed over 50 measured formation enthalpies by 0.07 to 0.08 eV per atom and 147 volumes by 2.2% on average. Its competing phases and elements may have used any of our builds. Put on one zero, their energies agreed within 0.13 meV per atom in nine of ten, but about one magnetic run in fifty ended in another state."}, "notes": ["A learned potential took the relaxation's first steps, and DFT finished it. No distortion of lower symmetry was looked for, except any that an order of spins or orbitals brings, so the crystal may be unstable against one.", "The values with spin–orbit coupling rest on a further run, with no atom moved. All the others leave it out. With Pa to Cm we haven't tested the coupling's effect on the formation energy against measurement, and it can differ much between functionals and between programs.", "The hull is built from a list of measured and predicted phases of these elements, in the same method. Most of those were relaxed by a learned potential and then loosely by DFT, which in a few left the potential's cell as it was.", "In our tests the cohesive energies of 22 transition metals missed by 0.4 eV per atom on average, and a compound carries its elements' errors in proportion.", "In our tests the cohesive energies of Th to Cm missed by up to 1 eV per atom.", "A label such as S1 counts that element's sites, in the structure's order.", "Our list of phases has no other structure of this formula, so none was compared.", "Few compounds of Pa have been made, so a missing competing phase is likelier than usual.", "Protactinium has no stable isotope, so this crystal is radioactive.", "With spin–orbit coupling a gap in r²SCAN is usually too narrow, so it needn't be nearer the real one than the gap without."], "caution": "Some of these results are doubtful; see the notes after them.", "structure": {"cell": {"a": 3.904, "b": 14.676, "c": 10.07}, "sites": [["Rb", "4c", 0, 0.2598, 0.25], ["Ni", "4c", 0, 0.5282, 0.25], ["Pa", "4a", 0, 0, 0], ["S", "4c", 0, 0.9433, 0.25], ["S", "8f", 0, 0.3826, 0.5676]], "relaxed_in": "r²SCAN", "before_relaxation": {"source": "a calculated one from the Alexandria database", "space_group": "Cmcm", "cell": {"a": 3.923, "b": 14.847, "c": 10.094}, "sites": [["Rb", "4c", 0, 0.2589, 0.25], ["Ni", "4c", 0, 0.5266, 0.25], ["Pa", "4a", 0, 0, 0], ["S", "4c", 0, 0.9424, 0.25], ["S", "8f", 0, 0.3842, 0.5673]]}}, "values": {"formation_energy_eV_per_atom": -1.585, "energy_above_hull_meV_per_atom": 0, "cohesive_energy_eV_per_atom": 5.03, "band_gap_eV": 0.65, "gap_is_direct": true, "least_direct_gap_eV": 0.65, "density_g_per_cm3": 5.43, "volume_Å3_per_atom": 24.04, "magnetic_order": "none", "formation_energy_with_spin_orbit_eV_per_atom": -1.591, "band_gap_with_spin_orbit_eV": 0.5, "least_direct_gap_with_spin_orbit_eV": 0.58, "dimensions_of_bonding": 3, "is_polar": false, "nearest_neighbours_Å": {"Ni–S": 2.26, "Pa–S": 2.65, "Rb–S": 3.33}, "neighbours": {"Rb": "8 S (2 at 3.33, 4 at 3.40 and 2 at 3.67 Å)", "Ni": "4 S (2 at 2.26 and 2 at 2.32 Å) and 4 Pa at 3.21 Å [NiS₄ tetrahedron, angles 108 to 115°]", "Pa": "6 S (2 at 2.65 and 4 at 2.69 Å) and 4 Ni at 3.21 Å [PaS₆ octahedron, angles 87 to 93°]", "S1": "2 Ni at 2.32 Å (115° apart), 2 Pa at 2.65 Å and 2 Rb at 3.33 Å", "S2": "1 Ni at 2.26 Å, 2 Pa at 2.69 Å and 3 Rb (2 at 3.40 and 1 at 3.67 Å)"}, "shortest_distances_of_other_pairs_Å": {"Rb–Rb": 3.9, "Ni–Ni": 3.9, "Pa–Pa": 3.9, "Rb–Ni": 3.92}, "lowest_mixture_of_other_formulas": [{"formula": "RbPaS3", "space_group": "Pm-3m", "share_of_atoms": 0.833, "formation_energy_eV_per_atom": -1.819, "structure_is_from": "OQMD"}, {"formula": "Ni", "share_of_atoms": 0.167}], "energy_above_that_mixture_meV_per_atom": -69}, "notes_on_the_results": {"notes": ["With a gap as narrow as this crystal's, r²SCAN can put the wrong valley lowest, as it does in Ge.", "Through its 4 S, Ni shares edges with 4 Pa, and corners with 2 Ni (Ni–S–Ni 115°). Through its 6 S, Pa shares edges with 4 Ni and 2 Pa, and corners with 2 Pa (Pa–S–Pa 143°). That count leaves out Rb.", "The formation energy is relative to bcc Rb, ferromagnetic fcc Ni, tetragonal Pa and orthorhombic S₈.", "No lower state came from starting with parallel spins.", "The band gap is direct, at the zone-boundary point k = (0, 1, 0). The conduction bands are as low at the zone-boundary point k = (0.5, 0.5, 0), to within 0.01 eV. Here k is in the reciprocal axes of the conventional cell.", "Spin–orbit coupling changes the gap by at most a third, and on average narrows the direct gaps by under a third of the least one, so the bands are taken not to be inverted by it.", "At its size, the gap in r²SCAN is typically 20 to 40% too narrow, by our tests, and can be under half the real one."]}, "run_times": {"relaxation_and_ground_state": ["The learned potential PET-OMat, first guess at the structure, which DFT may not use (12 atoms): 13 s on 4 vCPUs (AMD EPYC).", "r²SCAN single point, 6 runs (12 atoms): from 11 s (40 k-points, light settings) to 28 s (192 k-points) on 4 vCPUs (Intel Xeon), summing to 2.0 min.", "r²SCAN relaxation (12 atoms, 81 k-points, 5 steps): 10 s on 16 vCPUs (AMD EPYC).", "r²SCAN single point with band energies (12 atoms, 96 k-points, bands at 99 k-points): 20 s on 16 vCPUs (Intel Xeon).", "r²SCAN single point with band energies (12 atoms, 96 k-points, bands at 18 k-points): 20 s on 4 vCPUs (Intel Xeon).", "r²SCAN+SOC single point with band energies, 2 runs (12 atoms, 40 k-points): 17 s (bands at 11 k-points) and 29 s (with a search for the band edges over many further k-points) on 16 vCPUs (Intel Xeon).", "Together these used 30 vCPU-minutes."]}}